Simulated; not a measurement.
{"formula": "NaNi4S2", "space_group": "Cmmm", "property": "electric field gradients and quadrupole couplings", "method": {"name": "r²SCAN", "program": "our DFT code", "known_error": "In our tests on 74 crystals, none a known magnet or with a U, 83 quadrupole couplings lay typically 10% from the measured ones, but small ones can be far off, and in four salts with nearly degenerate d orbitals Fe's Mössbauer splittings were mostly 1.6 to 3 times too large."}, "notes": ["The gradients are for atoms at rest. Vzz is the tensor's principal value of largest size. A coupling is the size of eQVzz/h, for the isotope's tabulated quadrupole moment Q (Stone, IAEA, INDC(NDS)-0833, 2021). A site's number counts its element's sites in the structure's order.", "The gradients are those of the magnetic state, whose order, uneven filling of the orbitals or slight distortion can give a site a gradient or an asymmetry that the structure's symmetry forbids. Where it makes a site's atoms differ, the largest is given. An NQR line leaves out the hyperfine field of that order, which would split it.", "The remaining notes are on the crystal's structure and ground state.", "r²SCAN can give a metal moments that are too large, or that the real one lacks, and can choose the wrong order."], "caution": "Some of these results are doubtful; see the notes after them.", "values": {"sites": {"Na": {"Vzz_1e21_V_per_m2": -0.24, "asymmetry": 0.07, "Vzz_axis": "along b", "isotope": "23Na", "quadrupole_coupling_size_MHz": 0.6, "highest_NQR_line_MHz": 0.3}, "Ni1": {"Vzz_1e21_V_per_m2": 2.42, "asymmetry": 0.32, "isotope": "61Ni", "quadrupole_coupling_size_MHz": 9.5, "highest_NQR_line_MHz": 4.83}, "Ni2": {"Vzz_1e21_V_per_m2": -1.03, "asymmetry": 0.95, "isotope": "61Ni", "quadrupole_coupling_size_MHz": 4.03, "highest_NQR_line_MHz": 2.3}, "S": {"Vzz_1e21_V_per_m2": -1.06, "asymmetry": 0.02, "isotope": "33S", "quadrupole_coupling_size_MHz": 1.77, "highest_NQR_line_MHz": 0.886}}}, "structure": {"cell": {"a": 3.569, "b": 15.595, "c": 3.594}, "sites": [["Na", "2a", 0, 0, 0], ["Ni", "4i", 0, 0.3077, 0], ["Ni", "4j", 0, 0.1941, 0.5], ["S", "4j", 0, 0.3894, 0.5]], "relaxed_in": "r²SCAN", "starting_structure": "a calculated one from the Alexandria database"}, "ground_state": {"method": "r²SCAN", "program": "our DFT code", "energy_above_hull_meV_per_atom": 31, "magnetic_order": "antiferromagnetic", "kind_of_order_is_decided_in_this_method": false}, "notes_on_the_results": {"notes": ["The gradient at Ni1 and Ni2 is less sure than the known error says. In our repeats of gradients over 0.3 × 10²¹ V/m² that passed our other checks, our DFT code's and VASP's sizes differed by over a quarter at 17 of 48 sites of Ni and 12 of 44 of Ir, against 4% of all others.", "At Ni1, Ni2 and S, a coarser mesh of k-points may change the gradient by up to a quarter, or by 0.04 × 10²¹ V/m² where it is small.", "Where the asymmetry is near 1, Vzz's sign and axis say little.", "The remaining notes are on the crystal's structure and ground state.", "The magnetic order is undecided, since the lowest states are too close to rank with confidence."]}, "run_times": {"this_property": ["Our DFT code, r²SCAN single point with electric field gradients, 2 runs (14 atoms, spin-polarised): 80 s (504 k-points) and 2.3 min (936 k-points) on 16 vCPUs (Intel Xeon)."]}}